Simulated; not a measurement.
{"material": "amorphous SiO₂/largely crystalline HfO₂ with an oxide layer of 75% P and 25% In", "family": "dipole layers between amorphous silica and largely crystalline hafnia", "design": {"dopant": "P", "codopant": "In", "share": 25}, "added_cations_1e14_per_cm2": {"In": 1.81, "P": 5.44}, "method": "Learned potentials made this structure. NEP89 quenched the two films, and PET-MAD relaxed them, and then, with every mass set to 25 u, melted the middle of the stack at 5000 K, held it at 3200 K for 4.5 ps, cooled it to 1400 K in 9 ps and then to 100 K, and relaxed it. r²SCAN at 500 eV (PAW, Γ point, dipole correction) then relaxed it for up to 12 steps, towards 0.12 eV/Å. Atoms tagged 0 stayed where the potentials put them, and those tagged 2 moved as one body. The undoped stacks' and crystalline oxides' values were calculated beforehand in the DFT code, with the same PAW files. A threshold shift is the vacuum step of a blank, which is the same stack with a layer of HfO₂, less this stack's. In trials with P alone, no chain of bonds joined the silica to the hafnia in 3 of 16 cells. The shift of such a cell is that of two separate faces with the oxide between them, and not of a bonded gate stack.", "check_against_measurements": "This method missed its check: for six elements, differences between mean shifts were 0.32 V off, where 0.25 was allowed and predicting no change gives 0.44. That supports a large change's direction, and not its size. The other quantities are unchecked. No measured shift was compared for In. No measured shift was compared for P.", "limits": "There is no silicon channel, gate metal or fixed charge, and the layer was put at the interface by hand. The potentials have no explicit long-range electrostatics. PET-MAD's energies favour large dipoles more than r²SCAN's do, so it probably exaggerates differences between layers. The slab's free faces can set its gap. The melt's height is fixed by an assumed volume for each oxide, which the added thickness mostly repeats.", "note": "This is one small glass. Its step scatters from glass to glass by 0.6 to 1.2 V, depending on the layer, so only the mean of many is a prediction. A state's shares are as the DFT code divides it among the atoms, and another division would give other shares.", "zero_of_the_shifts": "The blank only adds HfO₂ to HfO₂, which should shift nothing, yet its vacuum step lies 0.26 ± 0.05 V from that of the stack with no layer, for an unknown cause. So the zero of these shifts is unsure by about that much, and those from the blank were mostly more negative than the measured ones.", "threshold_shift_of_all_cells_V": {"mean": -0.354, "standard_error": 0.098, "cells": 124, "mean_from_the_stack_with_no_layer": -0.081}, "r2SCAN": {"vacuum_step_hafnia_less_silica_eV": -1.531, "slab_gap_eV": 3.645, "highest_filled_state_shares": {"O": 0.95, "Si": 0.0, "Hf": 0.0, "P": 0.04, "In": 0.01}, "lowest_empty_state_shares": {"O": 0.43, "Si": 0.0, "Hf": 0.57, "P": 0.0, "In": 0.0}, "threshold_shift_V": 0.149, "largest_force_left_eV_per_angstrom": 0.105, "dopants": {"In": {"effective_coordination_number": 4.57, "oxygen_bond_angstrom": 2.089, "share_of_its_oxygens_on_Si": 0.2, "share_of_its_oxygens_on_Hf": 0.5}, "P": {"effective_coordination_number": 3.95, "oxygen_bond_angstrom": 1.533, "share_of_its_oxygens_on_Si": 0.13, "share_of_its_oxygens_on_Hf": 0.61}}, "Si_O_Si_bridges": 45, "oxygens_on_one_Si": 6, "O_O_bonds": 0}, "structure_from_the_learned_potentials": {"cell_angstrom": [10.5, 10.5, 30.0], "elements": "O O O O O O O O Si O Si O O O Si O Si O O Si O Si O O Si Si Si O O O Si O O O Si O Si O O O Si O O O O O O O O Si Si Si Si O Si O O O O Si O O Si O Si O Si O O O Si Si Hf O O Hf Hf O O O O Hf O O O O O Hf O Hf O O O O Hf O O Hf O Hf O Hf O O O O O O Hf O O O O Hf Hf Hf O Hf O O Hf O O O Hf O Hf O O O Hf Hf O O Hf O Hf O O O Hf O Hf O O P O O O O O O O O P P P O O In O P O O O P In O O O", "tags": "00101010110110110010100000011110010101010110100010100010111100111010101121212222121221211112112121121212221122221211212211212212212211211112121111111111111111111111111111", "positions_angstrom": [[5.346, 7.885, 5.516], [6.791, 5.822, 5.916], [10.4, 0.376, 11.977], [0.037, 2.566, 6.732], [6.305, 3.109, 10.857], [3.437, 4.273, 8.15], [5.89, 4.724, 17.926], [1.665, 0.792, 5.763], [3.807, 8.306, 11.658], [6.167, 0.568, 10.201], [1.586, 2.216, 6.526], [7.469, 5.172, 10.062], [1.632, 7.18, 9.303], [2.336, 8.826, 7.262], [7.259, 10.182, 9.37], [1.877, 3.578, 10.01], [7.77, 0.373, 6.364], [4.191, 5.452, 5.892], [8.148, 4.138, 12.471], [1.474, 7.513, 7.738], [4.737, 1.615, 12.215], [8.383, 5.905, 6.186], [7.542, 0.557, 7.96], [5.347, 9.317, 7.712], [9.937, 8.491, 5.976], [5.214, 8.133, 8.827], [2.143, 9.734, 5.901], [0.118, 3.055, 11.692], [4.852, 7.708, 12.724], [4.219, 8.159, 10.079], [9.581, 9.588, 11.396], [5.153, 6.782, 7.911], [8.458, 3.424, 8.051], [2.116, 1.545, 12.65], [2.932, 2.97, 8.966], [3.524, 9.856, 12.02], [5.375, 6.476, 6.314], [7.202, 7.108, 13.712], [8.534, 5.994, 7.811], [2.401, 7.567, 11.819], [9.028, 3.075, 6.553], [8.67, 8.986, 12.574], [9.984, 4.621, 9.576], [8.937, 9.77, 6.065], [9.259, 8.249, 15.082], [9.098, 7.178, 5.439], [3.725, 9.862, 5.46], [1.899, 6.135, 6.959], [8.687, 10.115, 10.158], [8.52, 4.809, 8.921], [5.748, 6.484, 13.323], [2.922, 4.879, 6.72], [5.168, 9.394, 6.083], [10.449, 7.977, 7.43], [8.093, 8.419, 13.95], [0.84, 8.941, 5.197], [6.709, 8.614, 9.443], [1.415, 3.169, 15.848], [0.046, 8.353, 10.974], [0.514, 1.754, 12.551], [6.382, 10.398, 5.65], [2.355, 1.893, 7.912], [1.167, 7.188, 10.858], [4.114, 2.191, 9.73], [5.348, 1.856, 10.717], [8.192, 1.866, 5.856], [3.507, 0.761, 12.774], [2.261, 3.598, 5.928], [0.825, 5.685, 11.382], [8.988, 4.465, 5.701], [0.566, 4.238, 10.682], [6.981, 4.447, 11.445], [3.901, 2.399, 24.378], [4.964, 9.661, 19.741], [2.612, 4.152, 24.748], [4.237, 9.178, 17.932], [1.235, 4.151, 23.278], [0.113, 9.402, 22.982], [7.893, 5.894, 22.788], [7.887, 9.396, 22.787], [4.133, 2.615, 15.735], [3.898, 9.399, 24.379], [6.897, 7.613, 21.143], [5.366, 5.9, 22.98], [5.052, 7.649, 24.799], [5.993, 8.915, 16.806], [2.639, 9.4, 22.796], [5.003, 4.431, 16.104], [1.332, 6.391, 16.093], [9.83, 6.548, 16.275], [6.43, 4.1, 21.085], [7.857, 7.648, 24.74], [6.757, 0.74, 21.112], [5.14, 5.745, 14.631], [1.234, 7.652, 23.28], [0.106, 10.202, 18.89], [2.606, 0.65, 24.75], [3.52, 8.919, 20.909], [1.715, 7.733, 21.178], [3.903, 5.899, 24.376], [0.443, 2.143, 19.31], [6.486, 4.151, 23.273], [1.15, 0.427, 21.047], [10.298, 7.652, 24.803], [5.054, 4.15, 24.801], [2.609, 7.652, 24.752], [1.354, 4.207, 21.025], [7.716, 5.74, 19.337], [9.146, 9.399, 24.371], [2.643, 5.903, 22.795], [0.116, 2.402, 22.982], [5.362, 9.402, 22.983], [3.932, 4.72, 19.873], [9.148, 2.4, 24.372], [5.632, 5.672, 19.831], [10.382, 4.094, 19.533], [5.049, 0.651, 24.803], [7.712, 2.588, 20.693], [7.856, 0.652, 24.736], [10.296, 0.65, 24.8], [0.596, 8.141, 19.455], [7.666, 6.924, 16.986], [7.859, 4.153, 24.749], [1.976, 6.498, 18.587], [6.479, 0.651, 23.271], [7.89, 2.408, 22.788], [7.663, 9.452, 20.616], [0.118, 5.902, 22.987], [10.3, 4.149, 24.802], [9.395, 8.331, 20.63], [1.233, 0.651, 23.278], [9.148, 5.898, 24.374], [7.651, 8.87, 18.635], [9.131, 4.133, 21.037], [6.482, 7.651, 23.27], [4.222, 7.104, 20.764], [2.504, 5.773, 20.623], [5.616, 7.335, 18.49], [0.022, 6.178, 20.029], [2.641, 2.397, 22.796], [8.69, 6.322, 20.897], [5.363, 2.402, 22.983], [7.911, 4.442, 17.418], [6.819, 3.634, 15.854], [9.41, 2.698, 16.155], [2.481, 6.473, 17.098], [8.304, 3.056, 18.824], [9.864, 5.082, 17.785], [5.863, 5.421, 12.108], [10.402, 2.151, 14.023], [7.663, 1.438, 14.042], [10.294, 8.079, 17.603], [7.012, 9.586, 14.417], [3.757, 0.501, 14.396], [7.254, 0.454, 15.091], [6.806, 7.966, 17.701], [4.33, 1.129, 15.679], [3.24, 7.779, 16.845], [9.168, 0.815, 20.533], [8.351, 3.434, 14.344], [2.539, 9.054, 19.161], [0.29, 2.252, 15.637], [8.827, 5.184, 15.382], [0.609, 0.774, 16.01], [3.365, 5.263, 16.961], [0.136, 0.81, 19.983], [9.864, 9.887, 16.776], [5.867, 0.893, 15.689], [3.804, 0.37, 16.88], [8.101, 0.299, 16.328]]}, "structure_after_r2SCAN": {"cell_angstrom": [10.5, 10.5, 30.0], "elements": "O O O O O O O O Si O Si O O O Si O Si O O Si O Si O O Si Si Si O O O Si O O O Si O Si O O O Si O O O O O O O O Si Si Si Si O Si O O O O Si O O Si O Si O Si O O O Si Si Hf O O Hf Hf O O O O Hf O O O O O Hf O Hf O O O O Hf O O Hf O Hf O Hf O O O O O O Hf O O O O Hf Hf Hf O Hf O O Hf O O O Hf O Hf O O O Hf Hf O O Hf O Hf O O O Hf O Hf O O P O O O O O O O O P P P O O In O P O O O P In O O O", "tags": "00101010110110110010100000011110010101010110100010100010111100111010101121212222121221211112112121121212221122221211212211212212212211211112121111111111111111111111111111", "positions_angstrom": [[5.346, 7.885, 5.516], [6.791, 5.822, 5.916], [10.382, 0.288, 11.894], [0.037, 2.566, 6.732], [6.322, 3.086, 10.929], [3.437, 4.273, 8.15], [5.493, 5.015, 17.83], [1.665, 0.792, 5.763], [3.705, 8.328, 11.586], [6.178, 0.571, 10.197], [1.586, 2.216, 6.526], [7.495, 5.141, 10.088], [1.592, 7.161, 9.302], [2.336, 8.826, 7.262], [7.248, 10.177, 9.348], [1.876, 3.564, 10.014], [7.77, 0.373, 6.364], [4.191, 5.452, 5.892], [8.054, 4.257, 12.573], [1.474, 7.513, 7.738], [4.693, 1.56, 12.188], [8.383, 5.905, 6.186], [7.542, 0.557, 7.96], [5.347, 9.317, 7.712], [9.937, 8.491, 5.976], [5.214, 8.133, 8.827], [2.143, 9.734, 5.901], [-0.076, 2.984, 11.476], [4.769, 7.78, 12.651], [4.164, 8.163, 10.028], [9.526, 9.536, 11.318], [5.153, 6.782, 7.911], [8.458, 3.424, 8.051], [2.04, 1.645, 12.323], [2.932, 2.97, 8.966], [3.351, 9.872, 11.882], [5.375, 6.476, 6.314], [7.07, 7.149, 13.619], [8.534, 5.994, 7.811], [2.343, 7.524, 11.79], [9.028, 3.075, 6.553], [8.487, 9.033, 12.431], [10.029, 4.689, 9.471], [8.937, 9.77, 6.065], [9.028, 8.397, 14.96], [9.098, 7.178, 5.439], [3.725, 9.862, 5.46], [1.899, 6.135, 6.959], [8.714, 10.086, 10.044], [8.52, 4.809, 8.921], [5.623, 6.525, 13.228], [2.922, 4.879, 6.72], [5.168, 9.394, 6.083], [10.449, 7.977, 7.43], [7.886, 8.508, 13.805], [0.84, 8.941, 5.197], [6.69, 8.611, 9.458], [1.33, 3.104, 15.702], [-0.052, 8.246, 10.99], [0.423, 1.732, 12.36], [6.382, 10.398, 5.65], [2.355, 1.893, 7.912], [1.106, 7.125, 10.847], [4.142, 2.221, 9.717], [5.353, 1.853, 10.72], [8.192, 1.866, 5.856], [3.357, 0.788, 12.612], [2.261, 3.598, 5.928], [0.783, 5.621, 11.386], [8.988, 4.465, 5.701], [0.528, 4.21, 10.612], [6.937, 4.471, 11.469], [3.52, 2.659, 24.258], [4.54, 9.936, 19.594], [2.231, 4.412, 24.628], [3.858, 9.393, 17.796], [0.854, 4.411, 23.158], [-0.268, 9.661, 22.862], [7.512, 6.154, 22.668], [7.507, 9.656, 22.667], [3.911, 2.754, 15.442], [3.517, 9.659, 24.259], [6.535, 7.87, 21.029], [4.985, 6.16, 22.86], [4.671, 7.909, 24.679], [5.624, 9.131, 16.662], [2.258, 9.659, 22.676], [4.689, 4.548, 16.0], [0.999, 6.546, 15.961], [9.518, 6.715, 16.169], [6.062, 4.355, 20.972], [7.476, 7.908, 24.62], [6.389, 0.995, 20.994], [4.972, 5.81, 14.524], [0.854, 7.912, 23.16], [-0.29, 10.428, 18.75], [2.226, 0.909, 24.63], [3.111, 9.204, 20.766], [1.332, 7.989, 21.057], [3.522, 6.159, 24.256], [0.105, 2.368, 19.206], [6.106, 4.41, 23.153], [0.787, 0.619, 20.906], [9.917, 7.912, 24.683], [4.673, 4.41, 24.681], [2.228, 7.912, 24.631], [0.992, 4.456, 20.929], [7.341, 6.0, 19.262], [8.765, 9.659, 24.251], [2.262, 6.163, 22.675], [-0.265, 2.661, 22.862], [4.981, 9.661, 22.863], [3.569, 4.972, 19.786], [8.767, 2.66, 24.252], [5.248, 5.952, 19.744], [10.016, 4.315, 19.436], [4.668, 0.91, 24.683], [7.337, 2.841, 20.583], [7.475, 0.912, 24.616], [9.915, 0.91, 24.68], [0.222, 8.362, 19.33], [7.32, 7.181, 16.908], [7.478, 4.412, 24.629], [1.638, 6.667, 18.445], [6.098, 0.911, 23.151], [7.509, 2.668, 22.668], [7.315, 9.709, 20.501], [-0.262, 6.162, 22.867], [9.92, 4.408, 24.682], [9.03, 8.57, 20.517], [0.852, 0.911, 23.158], [8.767, 6.158, 24.254], [7.273, 9.152, 18.52], [8.772, 4.381, 20.948], [6.101, 7.911, 23.15], [3.837, 7.389, 20.644], [2.128, 6.024, 20.506], [5.259, 7.61, 18.402], [-0.329, 6.409, 19.925], [2.26, 2.657, 22.676], [8.345, 6.568, 20.803], [4.982, 2.661, 22.862], [7.509, 4.763, 17.398], [6.509, 3.693, 15.931], [9.325, 2.674, 15.944], [2.158, 6.641, 16.96], [7.983, 3.324, 18.736], [9.506, 5.324, 17.723], [5.762, 5.451, 12.025], [10.381, 2.118, 13.836], [7.468, 1.529, 13.914], [9.933, 8.241, 17.496], [6.778, 9.663, 14.23], [3.392, 0.57, 14.257], [6.976, 0.533, 14.914], [6.443, 8.228, 17.59], [4.037, 1.261, 15.473], [2.905, 7.952, 16.709], [8.814, 1.062, 20.421], [8.084, 3.501, 14.436], [2.147, 9.254, 18.997], [0.2, 2.216, 15.425], [8.406, 5.314, 15.44], [0.46, 0.727, 15.822], [3.039, 5.433, 16.785], [-0.229, 1.032, 19.848], [9.547, 10.056, 16.634], [5.555, 0.965, 15.39], [3.531, 0.599, 16.736], [7.751, 0.392, 16.202]]}, "run_times": ["melt and quench of 2 cells with the learned potential PET-MAD, 64 runs (170 atoms): 2,141 to 4,055 s each on 4 vCPUs (AMD EPYC, Intel Xeon).", "r²SCAN relaxation, 128 runs (170 atoms): 120 to 1,456 s each on 16 vCPUs (AMD EPYC, Intel Xeon).", "HSE06 single point, 4 runs (170 atoms): 403 to 1,291 s each on 16 vCPUs (AMD EPYC, Intel Xeon)."]}